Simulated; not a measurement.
{"formula": "Ti3W(PO4)6", "space_group": "R3", "property": "point defect", "of": {"defect": "Ti vacancy", "site": ["Ti", "3a", 0, 0, 0.2187]}, "method": {"name": "r²SCAN supercell at one k-point, searched from several starting structures in PBEsol, corrected for its size, and set against HSE06's band edges", "program": "VASP 6.6.1, with our DFT code for the band edges and the permittivity, our DFT code for the search for higher spins, and pydefect 0.10.1 for the correction", "known_error": "This sort of defect wasn't checked systematically, but donors' levels deeper than 0.1 eV were 0.4 eV from measured ones on average, and anion vacancies' 0.6 eV, and localised holes were up to 0.8 eV too deep; formation energies were 0.5 eV off for Schottky and Frenkel pairs, nearly all in halides, and a like calculation of neutral oxygen vacancies was 0.8 eV off."}, "notes": ["O₂ is taken as no richer than at 1000 K and 1 bar, and all else is at 0 K.", "The remaining notes are on the crystal's structure and ground state.", "The gap in r²SCAN is typically 20 to 30% too narrow, by our tests."], "caution": "Some of these results are doubtful; see the notes after them.", "values": {"host_band_gap_eV": 3.93, "stable_charges": null, "transition_levels": [{"charges": "+4/+3", "above_valence_band_eV": null, "below_conduction_band_eV": null}, {"charges": "+3/+2", "above_valence_band_eV": 1.15, "below_conduction_band_eV": 2.79}, {"charges": "+2/+1", "above_valence_band_eV": 1.18, "below_conduction_band_eV": 2.75}, {"charges": "+1/0", "above_valence_band_eV": null, "below_conduction_band_eV": null}, {"charges": "0/-1", "above_valence_band_eV": null, "below_conduction_band_eV": null}, {"charges": "-1/-3", "above_valence_band_eV": null, "below_conduction_band_eV": null}, {"charges": "-3/-4", "above_valence_band_eV": 2.48, "below_conduction_band_eV": 1.45, "kind": "hole localised at the defect"}], "formation_energy_with_fermi_level_at_valence_band_top_eV": {"+4": null, "+3": 5.92, "+2": 7.06, "+1": 8.24, "0": null, "-1": null, "-3": 15.28, "-4": 17.76}, "formation_energy_with_fermi_level_in_mid_gap_eV": null, "growth_for_these_energies": {"favours_the_defect": "most", "chemical_potentials_from_elements_at_0_K_eV": {"Ti": -8.53}, "in_equilibrium_with": ["O₂ gas at 1000 K and 1 bar", "solid WO₃ from the Materials Project", "solid TiP₂O₇ (structure by analogy)", "solid W₂O₃(PO₄)₂ from the Materials Project"]}, "opposite_growth": {"chemical_potentials_from_elements_at_0_K_eV": {"Ti": -6.1}, "in_equilibrium_with": ["solid WO₃ from the Materials Project", "solid TiP₂O₇ (structure by analogy)", "solid Ti₂O(PO₄)₂ (structure by analogy)", "solid W₇O₁₇(PO₄)₂ from the Materials Project"], "adds_to_formation_energy_eV": 2.43}, "unpaired_electrons": {"+4": 2, "+3": 1, "+2": 0, "+1": 1, "0": 4, "-1": 3, "-3": 1, "-4": 0}}, "structure": {"cell": {"a": 8.517, "c": 21.923}, "sites": [["Ti", "3a", 0, 0, 0], ["Ti", "3a", 0, 0, 0.2187], ["Ti", "3a", 0, 0, 0.5019], ["W", "3a", 0, 0, 0.7184], ["P", "9b", 0.0005, 0.7229, 0.1106], ["P", "9b", 0.0009, 0.2849, 0.6078], ["O", "9b", 0.0159, 0.8235, 0.0522], ["O", "9b", 0.0147, 0.8263, 0.7671], ["O", "9b", 0.0477, 0.2029, 0.5546], ["O", "9b", 0.0569, 0.2095, 0.267], ["O", "9b", 0.1528, 0.4776, 0.6178], ["O", "9b", 0.1607, 0.478, 0.3336], ["O", "9b", 0.1711, 0.7119, 0.1207], ["O", "9b", 0.1809, 0.7215, 0.8319]], "relaxed_in": "r²SCAN", "starting_structure": "a calculated one from the Materials Project"}, "ground_state": {"method": "r²SCAN", "program": "our DFT code", "energy_above_hull_meV_per_atom": 2, "magnetic_order": "none"}, "notes_on_the_results": {"notes": ["Charges from +4 to −4 were calculated, in a supercell of 102 atoms whose images lie 8.8 Å apart. There, at one mean-value k-point, away from Γ, VASP relaxed 68 defect structures with PBEsol, and then, with r²SCAN, the best at each charge that the defect held. A relaxation stops, often at its first step in the second functional, once it is predicted to gain under 4 meV more in the first or 8 meV in the second, and that gain is counted. One that runs out of steps may have up to 50 meV left. The size correction (after Kumagai and Oba) uses a static permittivity of 12.8 to 13.5 by axis. Of three sites it is on the one that is lowest at a charge of −4, by 0.40 and 0.82 eV in PBEsol. Its other charges were started only there, and on another site its levels may differ.", "Aligned by the mean electrostatic potential, HSE06's valence-band top lies 0.79 eV below r²SCAN's, and its conduction-band bottom 0.35 eV above r²SCAN's, whose gap is 2.79 eV with the supercell's settings. These values leave out spin–orbit coupling, which narrows the ground state's gap by 0.09 eV. Unless it is said below, a deep level stays put while those edges move, so its depth changes by that edge's shift.", "The level (−1/−3) isn't settled, since if the localised hole comes out too deep, it comes out too near the valence band. At the level (−3/−4) the hole is localised on a single O (one with 1 P neighbour). Its energy is taken from the orbital that it empties, in the distorted cell with that orbital filled, since r²SCAN would spread it out, and moves with the valence-band top from r²SCAN to HSE06.", "At a charge of −4, its 6 nearest O (at first 1.92 to 1.97 Å away) move by 0.1 to 0.4 Å outwards. At a charge of −1, with three unpaired electrons and 75% of the atoms' spin on six O, its 6 nearest O (at first 1.92 to 1.97 Å away) move by up to 0.2 Å outwards and 0.1 Å inwards. At a charge of 0, with four unpaired electrons and 75% of the atoms' spin on six O, its 6 nearest O (at first 1.92 to 1.97 Å away) move by up to 0.2 Å outwards and 0.1 Å inwards. At a charge of +1, with one unpaired electron and 68% of the atoms' spin on one O, one O atom nearby moves 2.1 Å, and then has 2 O at 1.40 to 1.51 Å. At a charge of +2, one O atom nearby moves 2.6 Å, into the empty site, and then has 2 O at 1.47 Å, and 5 atoms have between them formed 3 O–O bonds of 1.47 to 1.52 Å. At a charge of −3 the defect has the localised hole. 72% of its orbital is on one O, with 16% in all on two more O nearby. The first O's bond to P, of 1.45 Å, lengthens by 0.07 Å.", "These energies put the crystal 2 meV per atom above its competing phases of other formulas, which is within the functional's error, so it is taken as level with them, which narrows the chemical potentials' range or fixes them.", "Where a closed shell's last filled and first empty orbitals lay close in energy and were at least partly localised, our DFT code relaxed it in r²SCAN both without spin and as a triplet. For the charge of +4, where they lay 0.05 eV apart, the triplet was then relaxed in VASP too, and there it lies 0.44 eV lower than the closed shell, and so takes its place. No state with opposed spins and no net moment was sought.", "The following capture's numbers are only for information, and aren't settled, since the energy of one of its two charges isn't. At a charge of −2 the defect can capture a hole from the valence-band top, which frees 2.04 eV. The atoms then move, by 2.2 amu^½ Å in mass-weighted distance, and give 0.58 eV to phonons, so the emission peaks at 1.46 eV. Of that relaxation, 0.27 eV is the correction for the cell's size, mostly for the ions' polarisation beyond it. The motion and its forces are only those within the cell. By the forces that set off that motion, the phonons' mean energy is 89 meV. That makes the band 0.54 eV wide at half its height in the cold, and 0.55 eV at 300 K. The classical barrier to capture and the Huang–Rhys factor are too sensitive to the small forces that were left on the initial structure to be given. Any error in HSE06's gap passes into these energies. This capture is at the level (−1/−2), 2.04 eV above the valence-band top and 1.89 eV below the conduction-band bottom. That isn't among the levels above, since the state at a charge of −2 seems to miss being stable by 0.01 eV (which isn't settled) where it comes nearest. In that state, with two unpaired electrons and 64% of the atoms' spin on five O, its 6 nearest O (at first 1.92 to 1.97 Å away) move by up to 0.2 Å outwards. Stiff modes rule the phonons' mean energy, so a Huang–Rhys factor made from it would be a lower bound. The hole is taken from its band's edge, though by this method it first traps itself in this crystal, by 0.74 eV, which would lower the zero-phonon line by as much. In our tests in GaN, this method's emission peaks were 0.15 to 0.9 eV too low.", "At a charge of +4 and −2 at least one starting structure didn't settle, or rearranged the whole cell, and is left out. At a charge of −2 or above, the vacancy's holes can bond the anions around it in many ways. So further starting structures brought those anions together, or moved one towards the empty site. The most promising new structures, if any, were also relaxed in r²SCAN, and count where it finds them clearly lower. A still lower one isn't ruled out.", "This method gives each carrier all of its band edge's move from r²SCAN to HSE06, or none of it, though a carrier may really take a part. Carriers that several atoms near the defect share are given none, which may leave the calculated state too low at a charge of +4, 0, −1 and −2. So the energy at a charge of +4, 0, −1 or −2 turns on that, and isn't settled. That leaves the list of stable charges and the levels (+4/+3), (+1/0), (0/−1) and (−1/−3) unsettled.", "By this method a hole also traps itself in the perfect crystal, by 0.74 eV, so no more than the rest of its depth binds it to the defect.", "These numbers aren't settled, and are only for information. The charges that came out stable are +4, +3, +2, +1, 0, −1, −3 and −4. With the Fermi level at the valence-band top, the formation energy came out at 5.53 eV at a charge of +4, 9.67 eV at 0, 11.22 eV at −1 and 13.26 eV at −2. Counted from the valence-band top, the runs put the level (+4/+3) at 0.38 eV, the level (+1/0) at 1.43 eV, the level (0/−1) at 1.55 eV and the level (−1/−3) at 2.03 eV. In mid-gap the formation energy came out at 9.26 eV.", "The size correction reaches 2.4 eV, so the energy at a charge of −4 is less sure. By this method, the last hole at a charge of +4 is bound hardly more deeply, if at all, than one that traps itself in the perfect crystal, which gains 0.74 eV with its self-interaction avoided. So it may belong or pass to the host, and that charge may not be stable. The charge +2 is stable by only 0.02 eV, which is within this method's error, so it may not be stable at all. Its structure at a charge of +4 and +3 isn't described here, and may differ by bonds that are broken or made. Each charge's spin was chosen at a k-point that splits degenerate levels, and in PBEsol unless another came close there or a triplet was run as above, so a higher one may be the true one. Only the nearest neighbours are listed, so longer bonds may be left out. In such a compound of Ti and W, HSE06's gap may be too wide as well as too narrow, and the levels' depths err with it. The edges' error also passes into the formation energies of charged states, and of those with a shallow or localised carrier."]}, "run_times": {"this_property": ["Our DFT code, r²SCAN single point (34 atoms, 3×3×3 k-mesh): 19 s on 4 vCPUs (AMD EPYC).", "Our DFT code, HSE06 single point with band energies (34 atoms, 3×3×3 k-mesh, bands at 3 k-points): 3.2 min on 16 vCPUs (AMD EPYC).", "Our DFT code, r²SCAN single point with band energies (34 atoms, 50 k-points, bands at 4 k-points): 11 s on 16 vCPUs (AMD EPYC).", "Our DFT code, r²SCAN DFPT Γ-point phonons, permittivity and Born charges with their ground state (34 atoms, 50 k-points, further k-points of its own for the field's response): 2.6 min on 16 vCPUs (AMD EPYC).", "pydefect, finite-size charge corrections, 77 runs: 2 to 9 s each on 4 vCPUs, summing to 3.8 min.", "Our DFT code, r²SCAN relaxation of a supercell's atoms, to compare its spins, 2 runs (101 atoms, 1 k-point): 3.8 min (5 steps) and 10 min (spin-polarised, 8 steps) on 4 vCPUs (Intel Xeon).", "Its runs, timed or not, include those on the perfect crystal, and any on an element, but not those behind its hull of competing phases."]}}